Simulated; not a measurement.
{"material": "amorphous Si₈₉La₆P₅ oxide", "family": "silicate glasses and oxynitrides", "design": {"base": "Si", "second": "La", "second_percent": 6, "third": "P", "third_percent": 5, "fourth": null, "fourth_percent": 0, "nitrogen": 0}, "nominal_atomic_percent": {"La": 2.0, "O": 66.61, "P": 1.67, "Si": 29.72}, "method": "One cell of this glass, which learned potentials quenched from the melt and DFT then relaxed. One cell's values scatter about the glass's. Springs kept the hot anions from pairing. So fast a quench leaves more disorder than a real glass has, and the composition may really crystallise or unmix. VASP then calculated the cells in r²SCAN+rVV10 at one k-point, without spin. A cell counts as relaxed if no force is over 0.15 eV/Å. A learned potential proposes how the ions follow a strain or a field, and directions in which it slides are pinned. That can leave one cell's modulus a fifth too high. The moduli are Voigt's averages, an upper bound. Neighbours are counted within 1.32 times the cation's usual distance to its three nearest anions, and their means are over the cations. The mean bond length averages each kind of bond's median. The formation energy is from the elements' crystals and molecules, whose runs had their own cutoff and k-meshes, with no correction. The electrons' responses are plain r²SCAN's. The spectrum is of independent electrons on a finer mesh, with the empty bands raised by HSE06's shift. Tauc's line is fitted where α is 30,000 to 200,000 per cm, and no gap is given where it ends well below the cells' lowest transitions. The index is at 633 nm, from ε∞ in a finite field, with that spectrum's dispersion.", "check_against_measurements": {"summary": "Against measurements on dense films and bulk glasses of oxides and oxynitrides, this method's mean error, and its root-mean-square error in a change, were: density 1% low and 5% (45 cases); Young's modulus 18% low and 21% (29 cases); index 1% high and 3% (34 cases); dielectric constant κ 3% low and 37% (76 cases); Tauc gap 13% low and 23% (31 cases, and 1 with no value). Over amorphous materials of all sorts, they were 1% high and 2% for 50 bond lengths, and 1% high and 13% for 53 coordination numbers. No formation energy or thermal conductivity was compared.", "properties": {"density": {"bar": "met", "least_change_taken_as_resolved": "12%"}, "Young's modulus": {"bar": "missed, with an error in a change of 21% (23% among films), against a bar of 11% and 64% for predicting no change", "least_change_taken_as_resolved": "26%"}, "refractive index": {"bar": "missed, with an error in a change of 4.1% among films, against a bar of 3.5% and 19% for predicting no change", "least_change_taken_as_resolved": "7%"}, "dielectric constant κ": {"bar": "missed, with an error in a change of 37% (45% among films), against a bar of 15% and 90% for predicting no change", "least_change_taken_as_resolved": "45%"}, "Tauc gap": {"bar": "missed, with an error in a change of 23%, against a bar of 9% and 39% for predicting no change", "least_change_taken_as_resolved": "26%"}, "mean bond length": {"bar": "missed, with an error in a change of 2.7% among films, against a bar of 2% and 22% for predicting no change", "least_change_taken_as_resolved": "4%"}, "mean coordination number": {"bar": "missed, with an error in a change of 13% (15% among films), against a bar of 10% and 69% for predicting no change", "least_change_taken_as_resolved": "17%"}}}, "atoms_in_the_cell": {"La": 2, "O": 68, "P": 2, "Si": 30}, "density_g_per_cm3": 2.575, "youngs_modulus_gpa": 83.063, "mean_coordination": 4.176, "mean_bond_length_angstrom": 1.703, "formation_energy_ev_per_atom": -2.984, "static_dielectric_constant": 4.591, "refractive_index": 1.516, "tauc_gap_ev": 7.202, "bulk_modulus_gpa": 55.029, "shear_modulus_gpa": 33.267, "electronic_dielectric_constant": 2.275, "hse06_gap_between_levels_at_gamma_ev": 6.078, "failures": [], "structure_from_the_learned_potential": {"cubic_cell_side_angstrom": 11.374, "positions_angstrom": {"La": [[7.412, 1.739, 1.502], [0.568, 10.626, 4.247]], "O": [[8.883, 1.662, 6.247], [11.367, 1.802, 10.452], [4.285, 4.277, 10.156], [2.491, 0.846, 4.939], [7.344, 6.53, 6.955], [3.792, 10.881, 0.715], [5.53, 9.252, 10.974], [1.444, 3.27, 5.013], [9.569, 9.623, 3.702], [2.822, 6.239, 11.242], [3.408, 7.241, 2.194], [2.304, 3.365, 7.811], [4.059, 10.146, 5.68], [7.89, 0.22, 4.026], [8.804, 10.902, 1.723], [5.499, 6.217, 11.348], [3.617, 7.667, 6.729], [1.306, 11.333, 0.314], [4.018, 2.982, 5.307], [5.934, 2.13, 10.52], [6.87, 8.382, 8.924], [10.233, 0.691, 3.368], [3.825, 2.486, 0.684], [10.502, 10.321, 6.001], [7.413, 1.941, 8.362], [10.305, 8.79, 1.159], [10.289, 10.779, 10.847], [6.338, 11.303, 1.022], [1.955, 6.022, 8.143], [0.831, 6.885, 1.402], [2.237, 8.815, 0.375], [8.159, 9.318, 11.017], [2.28, 8.654, 8.689], [6.77, 11.036, 9.449], [1.735, 10.383, 6.729], [10.355, 3.768, 4.769], [0.189, 4.554, 6.952], [4.684, 7.888, 4.397], [8.109, 2.762, 3.947], [3.476, 1.884, 9.605], [3.461, 0.9, 7.303], [11.231, 8.764, 7.882], [10.38, 7.529, 5.699], [9.887, 2.763, 8.582], [6.061, 8.742, 6.466], [8.338, 1.39, 10.811], [7.431, 4.804, 0.991], [9.465, 4.246, 2.38], [10.402, 7.021, 3.239], [8.295, 4.095, 7.057], [5.543, 2.111, 2.742], [8.643, 8.788, 7.124], [6.353, 1.81, 5.642], [4.211, 6.77, 9.118], [1.997, 10.256, 2.593], [9.66, 6.325, 0.812], [5.203, 9.216, 2.214], [4.933, 2.967, 7.651], [9.707, 3.897, 11.108], [8.259, 5.301, 4.693], [6.055, 4.495, 5.82], [6.033, 6.719, 2.464], [0.863, 10.948, 9.12], [4.906, 4.467, 1.894], [2.955, 2.774, 2.993], [0.616, 5.83, 4.723], [0.979, 8.253, 4.311], [0.436, 4.239, 9.532]], "P": [[9.175, 10.981, 3.272], [11.308, 7.219, 4.501]], "Si": [[1.258, 4.561, 8.171], [5.985, 5.541, 1.358], [6.838, 9.526, 10.075], [3.503, 2.316, 8.069], [10.646, 3.157, 9.958], [4.592, 8.6, 5.824], [2.323, 10.319, 1.051], [7.143, 1.22, 9.792], [2.995, 7.283, 8.177], [4.345, 2.935, 2.144], [2.735, 2.45, 4.538], [7.222, 8.098, 7.377], [1.157, 9.699, 8.14], [3.012, 11.241, 6.194], [5.23, 10.192, 0.912], [9.042, 4.096, 3.931], [0.273, 0.206, 10.506], [10.162, 8.941, 6.65], [2.34, 7.326, 0.975], [9.078, 4.832, 0.909], [10.669, 7.296, 1.622], [4.197, 5.868, 10.462], [7.826, 1.564, 5.023], [8.645, 2.602, 7.583], [9.377, 9.932, 0.467], [0.329, 4.349, 5.376], [7.494, 5.16, 6.145], [4.418, 2.711, 10.607], [5.4, 3.051, 6.101], [4.819, 7.778, 2.801]]}}, "structure_relaxed_by_dft": {"cubic_cell_side_angstrom": 11.355, "positions_angstrom": {"La": [[7.44, 1.759, 1.505], [0.551, 10.627, 4.27]], "O": [[8.873, 1.634, 6.223], [11.338, 1.798, 10.435], [4.276, 4.265, 10.131], [2.504, 0.843, 4.911], [7.33, 6.507, 6.965], [3.776, 10.888, 0.8], [5.492, 9.25, 10.991], [1.446, 3.268, 5.005], [9.519, 9.594, 3.714], [2.831, 6.236, 11.21], [3.446, 7.27, 2.167], [2.293, 3.364, 7.801], [4.067, 10.129, 5.656], [7.848, 0.206, 4.008], [8.768, 10.854, 1.72], [5.509, 6.218, 11.299], [3.599, 7.655, 6.695], [1.312, 11.323, 0.282], [4.007, 2.981, 5.305], [5.929, 2.129, 10.484], [6.826, 8.34, 8.942], [10.181, 0.678, 3.345], [3.84, 2.477, 0.686], [10.463, 10.298, 6.014], [7.406, 1.909, 8.34], [10.3, 8.777, 1.161], [10.262, 10.751, 10.821], [6.332, 11.323, 1.001], [1.939, 6.023, 8.119], [0.862, 6.899, 1.427], [2.253, 8.814, 0.337], [8.131, 9.273, 11.012], [2.3, 8.654, 8.675], [6.755, 10.999, 9.444], [1.739, 10.372, 6.706], [10.337, 3.736, 4.749], [0.169, 4.537, 6.944], [4.713, 7.857, 4.393], [8.082, 2.749, 3.945], [3.464, 1.866, 9.589], [3.467, 0.904, 7.277], [11.234, 8.72, 7.861], [10.33, 7.502, 5.697], [9.877, 2.748, 8.555], [6.052, 8.728, 6.48], [8.332, 1.384, 10.792], [7.422, 4.798, 0.974], [9.434, 4.216, 2.366], [10.391, 7.017, 3.243], [8.275, 4.066, 7.027], [5.57, 2.156, 2.744], [8.628, 8.764, 7.174], [6.331, 1.796, 5.647], [4.214, 6.747, 9.071], [1.9, 10.199, 2.571], [9.676, 6.307, 0.814], [5.246, 9.243, 2.256], [4.927, 2.974, 7.648], [9.678, 3.882, 11.082], [8.254, 5.297, 4.678], [6.043, 4.492, 5.792], [6.065, 6.734, 2.435], [0.843, 10.935, 9.08], [4.892, 4.492, 1.872], [2.962, 2.788, 2.981], [0.596, 5.819, 4.724], [0.963, 8.251, 4.365], [0.429, 4.241, 9.523]], "P": [[9.133, 10.941, 3.263], [11.28, 7.208, 4.515]], "Si": [[1.244, 4.559, 8.157], [5.986, 5.551, 1.337], [6.802, 9.493, 10.081], [3.494, 2.317, 8.055], [10.624, 3.151, 9.934], [4.595, 8.583, 5.81], [2.298, 10.303, 1.046], [7.129, 1.205, 9.776], [2.99, 7.273, 8.147], [4.353, 2.952, 2.136], [2.735, 2.453, 4.523], [7.203, 8.071, 7.397], [1.163, 9.68, 8.115], [3.021, 11.225, 6.17], [5.223, 10.209, 0.946], [9.021, 4.077, 3.923], [0.261, 0.204, 10.472], [10.134, 8.908, 6.658], [2.361, 7.331, 0.959], [9.068, 4.825, 0.899], [10.673, 7.288, 1.631], [4.201, 5.857, 10.424], [7.795, 1.543, 5.013], [8.634, 2.577, 7.559], [9.355, 9.902, 0.464], [0.318, 4.332, 5.368], [7.483, 5.152, 6.13], [4.411, 2.7, 10.582], [5.39, 3.051, 6.095], [4.853, 7.788, 2.796]]}}, "run_times": ["melt and quench on the learned potential PET-MAD-S 1.6 (with VASP's single points, to correct its pressure), 6 runs (99 to 102 atoms): 4,787 to 13,828 s each on 4 vCPUs (AMD EPYC, Intel Xeon).", "r²SCAN+rVV10 relaxation in VASP, 6 runs (99 to 102 atoms): 340 to 1,057 s each on 16 vCPUs (AMD EPYC, Intel Xeon).", "r²SCAN response to a field in VASP, 4 runs (101 to 102 atoms): 1,209 to 1,909 s each on 16 vCPUs (AMD EPYC, Intel Xeon).", "r²SCAN response to a field in VASP (again, by damped steps, as the Born charges had missed their sum rule), 2 runs (102 atoms): 1,024 to 2,123 s each on 16 vCPUs (AMD EPYC, Intel Xeon).", "r²SCAN+rVV10 force constants in VASP, 4 runs (101 to 102 atoms): 538 to 1,034 s each on 16 vCPUs (AMD EPYC, Intel Xeon).", "r²SCAN+rVV10 elastic constants in VASP, 6 runs (99 to 102 atoms): 1,061 to 2,544 s each on 16 vCPUs (AMD EPYC, Intel Xeon).", "HSE06 levels in VASP, 4 runs (101 to 102 atoms): 163 to 238 s each on 16 vCPUs (AMD EPYC, Intel Xeon).", "r²SCAN optical spectrum in VASP, 4 runs (101 to 102 atoms): 689 to 1,298 s each on 16 vCPUs (AMD EPYC)."]}